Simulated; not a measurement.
{"formula": "KNa2TlF6", "space_group": "R3", "property": "electric field gradients and quadrupole couplings", "method": {"name": "r²SCAN", "program": "dft", "known_error": "In our tests on 74 crystals, 83 quadrupole couplings of various elements lay typically 10% from the measured ones, and within 25% four times in five, though small ones can be far off."}, "notes": ["The gradients are for atoms at rest. Vzz is the tensor's principal value of largest size. A coupling is the size of eQVzz/h, for the isotope's tabulated quadrupole moment Q (Stone, IAEA, INDC(NDS)-0833, 2021). A site's number counts its element's sites in the structure's order.", "Spin–orbit coupling is left out, which can move the gradients at and beside Tl. In our tests it moved some heavy elements' by next to nothing, and Bi's in Bi₂Se₃ by over half.", "We haven't compared a gradient at Tl with measurement, so the known error doesn't cover it.", "The remaining notes are on the crystal's structure and ground state.", "The gap of a halide in r²SCAN is typically 25 to 35% too narrow, by our tests."], "values": {"sites": {"K": {"Vzz_1e21_V_per_m2": 1.75, "asymmetry": 0.0, "isotope": "39K", "quadrupole_coupling_size_MHz": 2.56, "highest_NQR_line_MHz": 1.28}, "Na1": {"Vzz_1e21_V_per_m2": 0.56, "asymmetry": 0.0, "Vzz_axis": "along c", "isotope": "23Na", "quadrupole_coupling_size_MHz": 1.4, "highest_NQR_line_MHz": 0.701}, "Na2": {"Vzz_1e21_V_per_m2": -0.007, "asymmetry": 0.0, "Vzz_axis": "along c", "isotope": "23Na", "quadrupole_coupling_size_MHz": 0.017, "highest_NQR_line_MHz": 0.008}, "Tl": {"Vzz_1e21_V_per_m2": 2.34, "asymmetry": 0.0}, "F1": {"Vzz_1e21_V_per_m2": 10.2, "asymmetry": 0.14}, "F2": {"Vzz_1e21_V_per_m2": 8.16, "asymmetry": 0.16}}}, "structure": {"cell": {"a": 5.904, "c": 15.696}, "sites": [["K", "3a", 0, 0, 0], ["Na", "3a", 0, 0, 0.2131], ["Na", "3a", 0, 0, 0.7228], ["Tl", "3a", 0, 0, 0.5187], ["F", "9b", 0.0121, 0.3319, 0.123], ["F", "9b", 0.0894, 0.7214, 0.2792]], "relaxed_in": "r²SCAN", "starting_structure": "a calculated one from the Alexandria database"}, "ground_state": {"method": "r²SCAN", "program": "dft", "energy_above_hull_meV_per_atom": 24, "magnetic_order": "none"}, "run_times": {"this_property": ["r²SCAN single point with electric field gradients (10 atoms, 320 k-points): 15 s on 4 vCPUs (Intel Xeon)."]}}